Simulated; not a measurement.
{"formula": "KMg2(HPO4)(PO4)·15H2O", "space_group": "P1", "property": "Bader charges", "method": {"name": "r²SCAN+rVV10, with Bader's analysis of the density", "program": "our DFT code", "known_error": "In our tests on over 100 crystals, our DFT code's and VASP's mean charges of an element differed by 0.01 e in the median, and by about 0.3 e at most, in perchlorates, where our DFT code's match a calculation with all the electrons."}, "notes": ["Sites are numbered by element in the order of the structure's list, and are given only where an element's atoms differ by 0.05 e or more.", "A Bader charge is not an oxidation state: in a salt it's usually smaller, and in an alloy it also counts how the atoms share the space.", "Our own script averages the atoms' charges, and gives any maximum of the density on a bond between two like atoms of a non-metal or metalloid to those atoms.", "The remaining notes are on the crystal's structure and ground state.", "The gap in r²SCAN+rVV10 is typically 20 to 30% too narrow, by our tests."], "caution": "The crystal's structure or ground state is in some doubt; see the notes after the results.", "values": {"mean_charges_e": {"K": 0.89, "Mg": 1.78, "H": 0.64, "P": 3.86, "O": -1.39}, "charges_of_unlike_sites_e": {"H1": 0.66, "H2": 0.65, "H3": 0.65, "H4": 0.62, "H5": 0.64, "H6": 0.63, "H7": 0.64, "H8": 0.64, "H9": 0.65, "H10": 0.64, "H11": 0.64, "H12": 0.66, "H13": 0.65, "H14": 0.62, "H15": 0.67, "H16": 0.64, "H17": 0.64, "H18": 0.64, "H19": 0.64, "H20": 0.63, "H21": 0.65, "H22": 0.63, "H23": 0.62, "H24": 0.64, "H25": 0.61, "H26": 0.66, "H27": 0.64, "H28": 0.62, "H29": 0.64, "H30": 0.63, "H31": 0.64, "O1": -1.28, "O2": -1.34, "O3": -1.29, "O4": -1.54, "O5": -1.31, "O6": -1.33, "O7": -1.36, "O8": -1.54, "O9": -1.55, "O10": -1.54, "O11": -1.3, "O12": -1.27, "O13": -1.51, "O14": -1.6, "O15": -1.55, "O16": -1.34, "O17": -1.55, "O18": -1.27, "O19": -1.34, "O20": -1.23, "O21": -1.32, "O22": -1.34, "O23": -1.29}, "mean_basin_volumes_Å3": {"K": 20.6, "Mg": 4.8, "H": 1.7, "P": 2.9, "O": 17.5}}, "structure": {"cell": {"a": 6.243, "b": 6.349, "c": 12.58, "alpha": 84.2, "beta": 85.55, "gamma": 86.12}, "sites": [["K", "1a", -0.0458, 0.0041, 0.006], ["Mg", "1a", 0.4819, 0.9363, 0.3621], ["Mg", "1a", 0.9957, 0.476, 0.7582], ["H", "1a", 0.0305, 0.4912, 0.5411], ["H", "1a", 0.0961, 0.9812, 0.4869], ["H", "1a", 0.0552, 0.3351, 0.3454], ["H", "1a", 0.2404, 0.7298, 0.8375], ["H", "1a", 0.1154, 0.6377, 0.1769], ["H", "1a", 0.1426, 0.7551, 0.449], ["H", "1a", 0.1528, 0.4752, 0.9462], ["H", "1a", 0.2619, 0.8273, 0.7199], ["H", "1a", 0.2433, 0.1345, 0.2367], ["H", "1a", 0.3825, 0.2699, 0.7664], ["H", "1a", 0.3832, 0.3952, 0.6491], ["H", "1a", 0.375, 0.9917, 0.15], ["H", "1a", 0.4634, 0.0666, 0.9414], ["H", "1a", 0.4824, 0.315, 0.9161], ["H", "1a", 0.4456, 0.5818, 0.2592], ["H", "1a", 0.4929, 0.7452, 0.5873], ["H", "1a", 0.5966, 0.6057, 0.851], ["H", "1a", 0.6317, 0.7089, 0.7319], ["H", "1a", 0.6173, 0.9455, 0.607], ["H", "1a", 0.6092, 0.214, 0.1741], ["H", "1a", 0.7431, 0.1507, 0.8112], ["H", "1a", 0.7491, 0.1665, 0.4942], ["H", "1a", 0.728, 0.3944, 0.107], ["H", "1a", 0.7838, 0.5366, 0.5741], ["H", "1a", 0.8576, 0.1898, 0.5998], ["H", "1a", 0.8646, 0.7931, 0.3012], ["H", "1a", 0.8827, 0.0108, 0.3455], ["H", "1a", 0.8716, 0.6625, 0.1436], ["H", "1a", 0.898, 0.5094, 0.9621], ["H", "1a", 0.9635, 0.0303, 0.7692], ["H", "1a", 0.9151, 0.2862, 0.2476], ["P", "1a", 0.4238, 0.4376, 0.4317], ["P", "1a", 0.4628, 0.672, 0.0437], ["O", "1a", 0.0203, 0.2286, 0.2986], ["O", "1a", 0.0156, 0.427, 0.9243], ["O", "1a", 0.1539, 0.7763, 0.7762], ["O", "1a", 0.1783, 0.4506, 0.4397], ["O", "1a", 0.2096, 0.8869, 0.456], ["O", "1a", 0.2916, 0.3445, 0.7126], ["O", "1a", 0.3818, 0.0526, 0.2203], ["O", "1a", 0.3711, 0.5568, 0.1487], ["O", "1a", 0.3828, 0.908, 0.0359], ["O", "1a", 0.3865, 0.5745, 0.945], ["O", "1a", 0.5132, 0.1798, 0.8842], ["O", "1a", 0.5053, 0.851, 0.6385], ["O", "1a", 0.492, 0.6101, 0.3333], ["O", "1a", 0.5229, 0.2211, 0.4077], ["O", "1a", 0.5161, 0.513, 0.5293], ["O", "1a", 0.7049, 0.622, 0.7901], ["O", "1a", 0.7116, 0.6477, 0.0369], ["O", "1a", 0.752, 0.2522, 0.1438], ["O", "1a", 0.7997, 0.8827, 0.3572], ["O", "1a", 0.8363, 0.0893, 0.5489], ["O", "1a", 0.883, 0.1672, 0.769], ["O", "1a", 0.9263, 0.5272, 0.6024], ["O", "1a", 0.9723, 0.7118, 0.1902]], "relaxed_in": "r²SCAN+rVV10", "starting_structure": "a calculated one from the Alexandria database"}, "ground_state": {"method": "r²SCAN+rVV10", "program": "our DFT code", "energy_above_hull_meV_per_atom": 24, "magnetic_order": "none"}, "notes_on_the_results": {"notes": ["The remaining notes are on the crystal's structure and ground state.", "The crystal's relaxation moved far from the starting structure."]}, "run_times": {"this_property": ["Our DFT code, r²SCAN+rVV10 single point with Bader charges (59 atoms, 96 k-points): 52 s on 16 vCPUs (Intel Xeon)."]}}